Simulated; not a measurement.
{"formula": "Ba2Pd2Sb", "space_group": "C2/c", "property": "relaxed structure and formation energy", "method": {"name": "r²SCAN+rVV10", "program": "dft"}, "notes": ["A learned potential took the relaxation's first steps, and DFT finished it. No distortion of lower symmetry was looked for, except any that an order of spins or orbitals brings, so the crystal may be unstable against one.", "The values with spin–orbit coupling rest on a further run, with no atom moved. All the others leave it out.", "The hull is built from a list of measured and predicted phases of these elements, in the same method. Most of those were relaxed by a learned potential and then loosely by DFT, which in a few left the potential's cell as it was.", "In our tests the cohesive energies of 22 transition metals missed by 0.4 eV per atom on average, and a compound carries its elements' errors in proportion.", "The states at the Fermi level are averaged over about 0.1 eV.", "The formation energy is relative to bcc Ba, fcc Pd (ferromagnetic in r²SCAN+rVV10, unlike the real metal; the moments lower that metal by about 10 meV per Pd atom) and rhombohedral Sb.", "Our list of phases has no other structure of this formula, so none was compared."], "values": {"formation_energy_eV_per_atom": -0.85, "energy_above_hull_meV_per_atom": 83, "cohesive_energy_eV_per_atom": 4.08, "band_gap_eV": 0.0, "states_at_fermi_level_per_eV_per_atom": 0.53, "unenhanced_sommerfeld_coefficient_mJ_per_K2_per_mol_of_atoms": 1.24, "density_g_per_cm3": 7.47, "volume_Å3_per_atom": 27.1, "magnetic_order": "none", "formation_energy_with_spin_orbit_eV_per_atom": -0.847, "band_gap_with_spin_orbit_eV": 0.0, "states_at_fermi_level_with_spin_orbit_per_eV_per_atom": 0.52, "dimensions_of_bonding": 3, "is_polar": false, "nearest_neighbours_Å": {"Pd–Sb": 2.81, "Ba–Pd": 3.2}, "neighbours": {"Ba": "6 Pd at 3.20 to 3.46 Å, 4 Sb at 3.56 to 3.70 Å and 5 Ba (1 at 3.87, 2 at 3.91 and 2 at 3.96 Å)", "Pd": "2 Sb at 2.81 and 2.88 Å, 2 Pd at 2.90 and 3.14 Å and 6 Ba at 3.20 to 3.46 Å", "Sb": "4 Pd (2 at 2.81 and 2 at 2.88 Å) and 8 Ba at 3.56 to 3.70 Å [distorted icosahedron]"}, "lowest_mixture_of_other_formulas": [{"formula": "BaPd2", "space_group": "Fd-3m", "share_of_atoms": 0.4, "formation_energy_eV_per_atom": -0.657, "structure_is_from": "the Materials Project"}, {"formula": "Ba3PdSb2", "space_group": "Pnma", "share_of_atoms": 0.4, "formation_energy_eV_per_atom": -1.168, "structure_is_from": "Alexandria"}, {"formula": "BaPdSb", "space_group": "P-6m2", "share_of_atoms": 0.2, "formation_energy_eV_per_atom": -1.019, "structure_is_by_analogy": true}], "energy_above_that_mixture_meV_per_atom": 83}, "structure": {"cell": {"a": 10.391, "b": 6.128, "c": 8.752, "beta": 103.48}, "sites": [["Ba", "8f", 0.1475, 0.1452, 0.1499], ["Pd", "8f", 0.1308, 0.3756, 0.4939], ["Sb", "4e", 0, 0.65, 0.25]], "relaxed_in": "r²SCAN+rVV10", "before_relaxation": {"source": "a calculated one from the Alexandria database", "space_group": "C2/c", "cell": {"a": 10.589, "b": 6.237, "c": 8.86, "beta": 103.41}, "sites": [["Ba", "8f", 0.1491, 0.1402, 0.1508], ["Pd", "8f", 0.13, 0.3742, 0.495], ["Sb", "4e", 0, 0.641, 0.25]]}}, "notes_on_the_results": {"notes": ["No lower state came from starting with parallel or opposed spins."], "on_the_method": {"known_error": "On compounds with a large volume per atom in our tests, it missed measured formation enthalpies by 0.06 eV per atom and volumes by 1.7% on average. Its competing phases and elements may have used any of our builds. Put on one zero, their energies agreed within 0.13 meV per atom in nine of ten, but about one magnetic run in fifty ended in another state."}}, "run_times": {"relaxation_and_ground_state": ["The learned potential PET-MAD, first guess at the structure, which DFT may not use (10 atoms): 10 s on 4 vCPUs (AMD EPYC).", "r²SCAN+rVV10 single point, 2 runs (10 atoms): 19 s (120 k-points, light settings) and 33 s (42 k-points, spin-polarised) on 4 vCPUs (Intel Xeon).", "r²SCAN+rVV10 single point, 9 runs: from 8 s (10 atoms, 120 k-points, spin-polarised, light settings) to 22 s (20 atoms, 60 k-points, spin-polarised, light settings) on 16 vCPUs, summing to 1.8 min.", "r²SCAN+rVV10 relaxation (10 atoms, 144 k-points, 5 steps): 12 s on 16 vCPUs (AMD EPYC).", "r²SCAN+rVV10 single point with band energies (10 atoms, 192 k-points, bands at 234 k-points): 18 s on 16 vCPUs (AMD EPYC).", "r²SCAN+rVV10 single point with density of states (10 atoms, 75 k-points, 600-point k-mesh for the density of states): 14 s on 16 vCPUs (AMD EPYC).", "r²SCAN+rVV10+SOC single point with density of states (10 atoms, 75 k-points, 600-point k-mesh for the density of states): 45 s on 16 vCPUs (AMD EPYC).", "Together these used 57 vCPU-minutes."]}}